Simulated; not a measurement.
{"formula": "Fe8Co2Zn", "space_group": "C2/m", "property": "relaxed structure and formation energy", "method": {"name": "r²SCAN", "program": "dft", "known_error": "On magnetic metals in our tests, it missed measured formation enthalpies by 0.08 eV per atom and volumes by 2% on average. Its competing phases and elements may have used any of our builds. Put on one zero, their energies agreed within 0.13 meV per atom in nine of ten, but about one magnetic run in fifty ended in another state."}, "notes": ["A learned potential took the relaxation's first steps, and DFT finished it. No distortion of lower symmetry was looked for, except any that an order of spins or orbitals brings, so the crystal may be unstable against one.", "The hull is built from a list of measured and predicted phases of these elements, in the same method. Most of those were relaxed by a learned potential and then loosely by DFT, which in a few left the potential's cell as it was.", "In our tests the cohesive energies of 22 transition metals missed by 0.4 eV per atom on average, and a compound carries its elements' errors in proportion.", "The states at the Fermi level are averaged over about 0.1 eV.", "A label such as Fe1 counts that element's sites, in the structure's order.", "Our list of phases has no other structure of this formula, so none was compared.", "r²SCAN puts the magnetic metals Cr, Fe and Co too low in energy beside many of their compounds, so one that has been made can seem unstable, most of all where that element is among its competing phases. In our tests, the formation energies of CoSb, Co₂P, Zr₂Co, HfCo₂, FeGe, FeSi and Cr₃Si lay about 0.1 to 0.2 eV per atom above measured ones, but those of Pt's alloys with Cr or Fe (CrPt₃, FePt, FePt₃ and Fe₃Pt) lay about as far below.", "r²SCAN can give a metal moments that are too large, or that the real one lacks, and can choose the wrong order."], "structure": {"cell": {"a": 14.611, "b": 2.878, "c": 6.369, "beta": 105.68}, "sites": [["Fe", "4i", 0.0923, 0, 0.4519], ["Fe", "4i", 0.1823, 0, 0.9024], ["Fe", "4i", 0.3593, 0, 0.8176], ["Fe", "4i", 0.4543, 0, 0.2791], ["Co", "4i", 0.2725, 0, 0.3658], ["Zn", "2a", 0, 0, 0]], "relaxed_in": "r²SCAN", "before_relaxation": {"source": "a calculated one from the Alexandria database", "space_group": "C2/m", "cell": {"a": 14.646, "b": 2.863, "c": 6.406, "beta": 105.63}, "sites": [["Fe", "4i", 0.0915, 0, 0.4511], ["Fe", "4i", 0.1819, 0, 0.9062], ["Fe", "4i", 0.3586, 0, 0.814], ["Fe", "4i", 0.4536, 0, 0.2801], ["Co", "4i", 0.2734, 0, 0.364], ["Zn", "2a", 0, 0, 0]]}}, "values": {"formation_energy_eV_per_atom": -0.056, "energy_above_hull_meV_per_atom": 46, "cohesive_energy_eV_per_atom": 4.44, "band_gap_eV": 0.0, "states_at_fermi_level_per_eV_per_atom": 0.4, "unenhanced_sommerfeld_coefficient_mJ_per_K2_per_mol_of_atoms": 0.95, "density_g_per_cm3": 8.12, "volume_Å3_per_atom": 11.72, "magnetic_order": "ferromagnetic", "kind_of_order_is_decided_in_this_method": true, "net_moment_μB_per_formula_unit": 24.91, "dimensions_of_bonding": 3, "is_polar": false, "nearest_neighbours_Å": {"Fe–Co": 2.44, "Fe–Fe": 2.47, "Fe–Zn": 2.51}, "neighbours": {"Fe1": "3 Co (2 at 2.47 and 1 at 2.83 Å), 10 Fe (6 at 2.47 to 2.48 and 4 at 2.81 to 2.92 Å) and 1 Zn at 2.83 Å", "Fe2": "3 Co (2 at 2.46 and 1 at 2.89 Å), 10 Fe at 2.48 to 2.88 Å and 1 Zn at 2.89 Å", "Fe3": "3 Co (2 at 2.44 and 1 at 2.81 Å), 9 Fe at 2.48 to 2.95 Å and 2 Zn at 2.52 Å", "Fe4": "11 Fe at 2.47 to 2.95 Å, 2 Zn at 2.51 Å and 1 Co at 2.86 Å", "Co": "10 Fe (6 at 2.44 to 2.47 and 4 at 2.81 to 2.89 Å) and 4 Co (2 at 2.46 and 2 at 2.88 Å)", "Zn": "12 Fe (8 at 2.51 to 2.52 and 4 at 2.83 to 2.89 Å) and 2 Zn at 2.88 Å"}, "lowest_mixture_of_other_formulas": [{"formula": "Fe4Co", "space_group": "I4/mmm", "share_of_atoms": 0.774, "formation_energy_eV_per_atom": -0.109, "structure_is_from": "Alexandria"}, {"formula": "Fe4Zn9", "space_group": "I-43m", "share_of_atoms": 0.131, "formation_energy_eV_per_atom": -0.031, "structure_is_from": "the Materials Project"}, {"formula": "Fe5Co2", "space_group": "R-3m", "share_of_atoms": 0.094, "formation_energy_eV_per_atom": -0.146, "structure_is_from": "Alexandria"}], "energy_above_that_mixture_meV_per_atom": 46}, "notes_on_the_results": {"notes": ["The formation energy is relative to ferromagnetic bcc Fe, ferromagnetic fcc Co (lower in r²SCAN than its usual form) and hcp Zn."]}, "run_times": {"relaxation_and_ground_state": ["The learned potential PET-OMat, first guess at the structure, which DFT may not use (11 atoms): 7 s on 4 vCPUs (Intel Xeon).", "r²SCAN single point, 2 runs (11 atoms): 10 s (80 k-points, spin-polarised) and 19 s (405 k-points, light settings) on 4 vCPUs (AMD EPYC).", "r²SCAN single point, 52 runs (spin-polarised): from 9 s (11 atoms, 405 k-points, light settings) to 67 s (22 atoms, 196 k-points, light settings) on 16 vCPUs, summing to 17 min.", "r²SCAN relaxation, 4 runs (spin-polarised): from 32 s (11 atoms, 405 k-points, 6 steps) to 57 s (22 atoms, 160 k-points, 7 steps) on 16 vCPUs (AMD EPYC), summing to 3.0 min.", "r²SCAN single point with band energies, 2 runs (11 atoms, 756 k-points, spin-polarised): 32 s (bands at 239 k-points) and 46 s (bands at 238 k-points) on 16 vCPUs.", "Together these used 5.7 vCPU-hours."]}}